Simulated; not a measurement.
{"film": "amorphous Ga–Zn oxide (Ga:Zn = 1:2)", "defect": "one H in an oxygen vacancy", "method": "Plane-wave PAW DFT in VASP 6.6.1, with the potentials In_d, Ga_d_GW, Zn, O and H, at 450 eV, in a periodic amorphous cell of about 72 metal atoms, made self-consistent at the one k-point (¼, ¼, ¼). Each run begins with a rough one in PBEsol, which in a charged cell gives a BRMIX warning, as it starts from neutral atoms. Every run is a single point at a structure that r²SCAN relaxed in our DFT code, in a cell that a learned potential had quenched. A defect's structure is a minimum from a search about one site. It needn't be the lowest there, nor its charge the stable one. The cell has one defect for about 100 O, and a uniform background cancels any charge. Its O are matched to the perfect film's by the least movement, which also names any vacant site, and a distance from the defect is from the nearest of that site and its H. r²SCAN and LAK are meta-GGAs, and HSE06 is a screened hybrid. A shift is a core electron's binding energy, as XPS sees it, less its element's mean in the perfect cell. An initial-state shift has no hole, and is that of the depth of r²SCAN's 1s level, for the metals too. A shift with the hole comes from the cost in total energy of taking an electron from one atom's O 1s, In 3d, Ga 2p or Zn 2p shell and out of the cell, while the valence electrons relax, without spin, and the atoms and the other core electrons are held. That cost less the 1s level's depth is set against its mean over eight O, or two atoms of that metal, drawn at random from the perfect cell, and the difference is added to the initial-state shift. A defect's cell is aligned with the perfect one on the levels of the half of the atoms that lie furthest from the defect. The atoms described are any hydroxyl's O, the nearest metal to any H on metal and, where electrons are trapped, the nearby metal or pair of metals whose spheres gain most s electrons in r²SCAN. Beside an H, those must also match the metals that hold the electrons in our DFT code. If that leaves no O or no metal, the most changed one is added, which is that within 4 Å whose 1s level the defect moves most, up or down. In, Ga and Zn count as bonded to O within 2.65, 2.35 and 2.5 Å, and to H within 2.45, 2.2 and 2.25, and H to O within 1.3.", "film's_making": "The film is modelled by 7 cubic, periodic and stoichiometric cells of 156 atoms, with no surface and no hydrogen of their own. A learned potential cooled each from a melt, at 30 K/ps from 1,900 to 700 K, at no pressure. Most compositions were cooled more slowly, but those like this one then tend to crystallise. 1 more of this film's cells was dropped for beginning to crystallise. r²SCAN relaxed the cells to zero pressure, though a cube keeps a shear stress of about 1 GPa, and aged them: it put a vacancy (neutral, and +2) or a proton at each O, or a hydride beside each metal atom, relaxed, undid that and relaxed again, and kept any form that was over 0.04 eV lower with no O–O or metal–metal bond. A wider search can still find lower ones. A sputtered or ALD film isn't made so, and its structure may differ.", "known_errors": "An initial-state shift can have the wrong sign beside a defect: in our first 450 or so defects, r²SCAN's hole added 0.4 to 1.0 eV at a hydroxyl, and took 0.3 to 1.0 eV from a metal with trapped electrons, 0.2 ± 0.1 from a hydride's metal and 0.1 ± 0.2 from an O beside a vacancy. Beside a charged defect that was alone, with no free carriers, the shifts would be roughly 0.2 eV higher for each positive charge and lower for each negative one, which can be 100% of them, and that isn't added. The few drawn atoms leave the zero of the shifts with a hole unsure by about 0.04 eV, or 8% of a shift of 0.5 eV. In five defects' cells, a cutoff of 600 eV or four k-points moved r²SCAN's shifts by at most 0.01 eV, or 2% of their mean size. Between gases, such shifts were within about 5% of those of PySCF with all electrons, though each metal had only two or three gases. No larger cell was tried, and no second code has repeated a film.", "lab_check": "Against hydroxyls' measured O 1s shifts in eight crystalline hydroxides and oxyhydroxides, r²SCAN's were 14% (0.16 eV) off on average, mostly too small, which passes our bar of 25%. LAK's and HSE06's were 12% off. In amorphous InGaZnO₄, ZnGa₂O₄ and ZnAl₂O₄, seven separations of O 1s from a metal's line, less the same in that metal's own oxide, were 92% (0.23 eV) off in r²SCAN, which misses that bar, though the sources themselves scatter by 0.1 to 0.3 eV. The shifts of metal–metal bonds in GaSe and InSe had the right sign and were 33% too small, but are too few for a test. No shift at a vacancy or a hydride was checked.", "series": "XPS shifts: single H atoms in oxygen vacancies in amorphous Ga–Zn oxide (Ga:Zn = 1:2)", "cell": {"name": "cell 3, site 96", "atoms_with_no_defect": "Ga24 Zn48 O84", "side_Å": 12.61, "film's_density_g/cm³": 5.14}, "charge": "−1", "hydrogen_is": "H on metal", "metals_about_the_vacant_site_in_the_perfect_film": "GaZn3", "atoms_within_4_Å_of_the_defect_or_described_below,_by_their_numbers_in_this_cell,_xyz_in_Å": "the vacant site: -1.13 0.42 0.34; H 155: 0.00 0.00 0.00; Ga 8: -0.72 -0.29 -1.38; Zn 37: -1.74 -0.41 1.65; Zn 56: -1.22 2.13 1.21; Zn 35: -3.03 0.87 0.00; Zn 27: 1.82 -0.77 -1.39; O 78: -2.46 0.14 -1.73; O 136: 0.08 -2.01 -1.62; O 89: 0.50 0.41 -2.54; Zn 33: 0.41 -2.73 0.22; O 126: -1.37 -2.30 0.98; O 120: 2.23 -1.85 0.34; O 132: 2.64 1.02 -0.95; O 122: -2.78 2.91 0.24; Zn 46: 2.12 2.06 0.60; O 81: 0.44 3.10 0.63; O 115: -0.98 -0.45 3.42; O 97: -3.91 -1.22 1.30; O 151: 2.54 1.03 2.18; Zn 64: 1.68 2.00 -2.53; Zn 42: 3.22 -0.70 1.69; O 105: -0.80 2.96 3.03; Zn 55: -3.20 -2.68 -0.01; Zn 60: -0.40 1.19 4.04; O 140: -4.97 1.03 0.12", "about_this_form": ["A wider search in r²SCAN has since found a lower form at this site and charge.", "In r²SCAN this form's highest filled level lies over the conduction edge or within 0.3 eV of it, so in a larger cell the band may take its electrons.", "Its H is bonded as at charge +1, and metals nearby trap the two further electrons. Except in Ga-rich films with no In, such forms nearly always lie over their site's form at +1 in HSE06, even with the Fermi level at the conduction edge."], "atoms": [{"line": "O 1s of atom 136", "is": "the most changed O within 4 Å", "neighbours_(and_how_many_O_each_metal_has)": "Zn at 1.87 Å (4 O), Ga at 1.91 Å (3 O), Zn at 2.00 Å (4 O), Zn at 2.14 Å (5 O)", "from_the_defect_Å": 2.58, "in_the_perfect_film": "Ga at 1.91 Å (4 O), Zn at 1.92 Å (4 O), Zn at 2.03 Å (4 O), Zn at 2.09 Å (5 O)", "moved_from_there_Å": 0.2, "initial-state_shift_in_r²SCAN_eV": -0.32, "of_which_the_change_from_the_perfect_film_eV": -0.36, "shift_with_the_hole_eV": {"r²SCAN": -0.48, "LAK": -0.51, "HSE06": -0.53}}, {"line": "Ga 2p of atom 8", "is": "the nearest metal to an H on metal", "neighbours": "O at 1.82, 1.82 and 1.91 Å; H at 1.58 Å; nearest metal Zn at 2.59 Å", "from_the_defect_Å": 1.58, "in_the_perfect_film": "O at 1.81, 1.83, 1.88 and 1.91 Å; nearest metal Zn at 2.73 Å", "moved_from_there_Å": 0.26, "initial-state_shift_in_r²SCAN_eV": -0.33, "of_which_the_change_from_the_perfect_film_eV": -0.15, "shift_with_the_hole_eV": {"r²SCAN": -0.6, "LAK": -0.62, "HSE06": -0.67}}, {"line": "Zn 2p of atom 35", "is": "a metal with a share of the trapped electrons", "neighbours": "O at 1.95, 1.96 and 2.07 Å; nearest metal Zn at 2.45 Å", "from_the_defect_Å": 1.98, "in_the_perfect_film": "O at 1.94, 1.96, 2.08, 2.13 and 2.31 Å; nearest metal Ga at 2.77 Å", "moved_from_there_Å": 0.27, "s_electrons_gained_in_r²SCAN": 0.08, "initial-state_shift_in_r²SCAN_eV": 0.14, "of_which_the_change_from_the_perfect_film_eV": 0.31, "shift_with_the_hole_eV": {"r²SCAN": -0.46, "LAK": -0.49, "HSE06": -0.54}}, {"line": "Zn 2p of atom 37", "is": "a metal with a share of the trapped electrons", "neighbours": "O at 1.93, 2.03 and 2.35 Å; nearest metal Zn at 2.45 Å", "from_the_defect_Å": 1.66, "in_the_perfect_film": "O at 1.87, 1.92, 1.95 and 2.09 Å; nearest metal Zn at 2.95 Å", "moved_from_there_Å": 0.53, "s_electrons_gained_in_r²SCAN": 0.07, "initial-state_shift_in_r²SCAN_eV": 0.32, "of_which_the_change_from_the_perfect_film_eV": 0.83, "shift_with_the_hole_eV": {"r²SCAN": -0.45, "LAK": -0.47, "HSE06": -0.55}}], "other_atoms_within_4_Å": {"columns": "the atom (and its neighbours), its distance from the defect in Å, its initial-state shift in r²SCAN, and the change in that from the perfect film, in eV", "rows": ["Zn 56 (3 O, was 4 O) 1.93 0.32 0.45", "Zn 27 (5 O) 2.42 -0.16 -0.19", "O 78 (GaZn2) 2.47 -0.10 0.16", "O 89 (GaZn3) 2.62 -0.96 -0.30", "Zn 33 (4 O) 2.77 -0.53 0.01", "O 126 (Zn4) 2.80 -0.48 0.11", "O 120 (Zn4) 2.92 -0.16 -0.10", "O 132 (GaZn3) 2.98 -0.52 -0.15", "O 122 (Zn4) 2.99 -0.63 -0.28", "Zn 46 (4 O) 3.01 -0.41 0.01", "O 81 (GaZn3) 3.13 0.01 -0.04", "O 115 (Zn3) 3.20 -0.64 -0.15", "O 97 (GaZn3) 3.36 -0.57 -0.26", "O 151 (GaZn2) 3.50 -0.43 -0.03", "Zn 64 (5 O) 3.64 -0.61 -0.04", "Zn 42 (4 O) 3.71 -0.16 0.00", "O 105 (GaZn3) 3.72 0.22 -0.06", "Zn 55 (5 O) 3.74 0.02 -0.06", "Zn 60 (4 O) 3.85 0.12 0.10", "O 140 (GaZn3) 3.90 -0.19 -0.33"]}, "initial-state_shifts_in_r²SCAN_of_the_cell's_83_O": {"mean_change_from_the_perfect_film_of_the_13_within_4_Å_eV": -0.14, "greatest_eV": {"here": 0.89, "at_the_same_sites_in_the_perfect_film": 0.91}, "number_over_+0.8_eV": {"here": 3, "at_the_same_sites_in_the_perfect_film": 3}}, "rough_addition_to_the_shifts_beside_the_defect_if_it_were_alone,_with_no_background_or_free_carriers,_as_a_point_charge_in_the_film's_calculated_static_permittivity_eV": -0.25, "mean_seconds_for_one_hole_on_16_vCPUs,_with_the_last_two_starting_from_r²SCAN's_orbitals": {"the start in PBEsol": 190, "r²SCAN": 244, "LAK": 289, "HSE06": 1976}, "run_times": ["r²SCAN ground state, with core levels and field gradients, in VASP, 2 runs (156 atoms): 485 to 521 s each on 16 vCPUs (AMD EPYC).", "single points with a core hole in r²SCAN, then LAK, then HSE06, in VASP, 4 runs (156 atoms): 2,082 to 3,165 s each on 16 vCPUs (AMD EPYC, Intel Xeon).", "LAK ground state, with core levels and field gradients, in VASP (156 atoms): 533 s on 16 vCPUs (Intel Xeon).", "HSE06 ground state, with core levels and field gradients, in VASP (156 atoms): 1,735 s on 16 vCPUs (Intel Xeon)."]}